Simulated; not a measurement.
{"formula": "La4IrPd", "space_group": "P2_1/m", "property": "electric field gradients and quadrupole couplings", "method": {"name": "r²SCAN", "program": "our DFT code", "known_error": "These runs use's own PAW data, which differ from the ground state's."}, "notes": ["The gradients are for atoms at rest. Vzz is the tensor's principal value of largest size. A coupling is the size of eQVzz/h, for the isotope's tabulated quadrupole moment Q (Stone, IAEA, INDC(NDS)-0833, 2021). A site's number counts its element's sites in the structure's order.", "Spin–orbit coupling is left out, which can move the gradients at and beside Ir. In our tests it moved some heavy elements' by next to nothing, and Bi's in Bi₂Se₃ by over half.", "At La1, La2, La3 and Pd, a coarser mesh of k-points may change the gradient by up to a quarter, or by 0.04 × 10²¹ V/m² where it is small."], "caution": "Some of these results are doubtful; see the notes after them.", "structure": {"cell": {"a": 6.607, "b": 7.081, "c": 8.05, "beta": 107.97}, "sites": [["La", "2e", 0.0593, 0.25, 0.3954], ["La", "2e", 0.0622, 0.25, 0.8836], ["La", "4f", 0.4949, 0.0022, 0.2607], ["Ir", "2e", 0.7459, 0.25, 0.5617], ["Pd", "2e", 0.7297, 0.25, 0.0573]], "relaxed_in": "r²SCAN", "starting_structure": "a calculated one from the Alexandria database"}, "values": {"sites": {"La1": {"Vzz_1e21_V_per_m2": -6.43, "asymmetry": 0.83, "isotope": "139La", "quadrupole_coupling_size_MHz": 32.0, "highest_NQR_line_MHz": 6.36}, "La2": {"Vzz_1e21_V_per_m2": 4.42, "asymmetry": 0.3, "isotope": "139La", "quadrupole_coupling_size_MHz": 22.0, "highest_NQR_line_MHz": 4.68}, "La3": {"Vzz_1e21_V_per_m2": 16.0, "asymmetry": 0.19, "isotope": "139La", "quadrupole_coupling_size_MHz": 79.8, "highest_NQR_line_MHz": 17.0}, "Ir": {"Vzz_1e21_V_per_m2": -29.2, "asymmetry": 0.63, "Vzz_axis": "along b", "isotope": "191Ir", "quadrupole_coupling_size_MHz": 576, "highest_NQR_line_MHz": 306}, "Pd": {"Vzz_1e21_V_per_m2": -9.58, "asymmetry": 0.87, "isotope": "105Pd", "quadrupole_coupling_size_MHz": 153, "highest_NQR_line_MHz": 41.3}}}, "ground_state": {"method": "r²SCAN", "program": "our DFT code", "energy_above_hull_meV_per_atom": 35, "magnetic_order": "none"}, "notes_on_the_results": {"notes": ["By Löwdin's projections in our DFT code, Ir's d orbitals hold 8.03 electrons, and dxy + dx²−y² − (dxz + dyz)/2 − dz² is −0.03, with z along the axis of Vzz. These counts move charge from anions to cations, so they compare only between sites with like neighbours, and to about 0.03 electron. A positive imbalance makes Vzz more positive, but uneven p orbitals, which aren't counted, often outweigh it.", "The gradient at Pd is what is left of large parts that cancel. In our repeats of gradients over 0.3 × 10²¹ V/m² that passed our other checks, our DFT code's and VASP's sizes differed by over a quarter at 3 of 36 sites of Pd.", "The gradient at Ir is less sure than the known error says.", "Where the asymmetry is near 1, Vzz's sign and axis say little."]}, "run_times": {"this_property": ["Our DFT code, r²SCAN single point with electric field gradients (12 atoms, 540 k-points): 7.8 min on 4 vCPUs (Intel Xeon).", "Our DFT code, r²SCAN single point with electric field gradients on a coarser k-mesh as a check (12 atoms, 252 k-points): 61 s on 4 vCPUs (Intel Xeon).", "Our DFT code, r²SCAN single point (12 atoms, 252 k-points): 23 s on 16 vCPUs (AMD EPYC).", "Together these used 41 vCPU-minutes."]}}